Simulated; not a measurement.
{"material": "amorphous SiO₂/largely crystalline HfO₂ with an oxide layer of Gd, at 3.6×10¹⁴ cations/cm²", "family": "thinner and thicker dipole layers between amorphous silica and largely crystalline hafnia", "design": {"dopant": "Gd", "codopant": null, "share": 50, "cations": 4}, "added_cations_1e14_per_cm2": {"Gd": 3.63}, "method": "Learned potentials made this structure. NEP89 quenched the two films, and PET-MAD relaxed them, and then, with every mass set to 25 u, melted the middle of the stack at 5000 K, held it at 3200 K for 4.5 ps, cooled it to 1400 K in 9 ps and then to 100 K, and relaxed it. r²SCAN in VASP at 420 eV (PAW, Γ point, dipole correction) then relaxed it for up to 12 steps, towards 0.12 eV/Å. Atoms tagged 0 stayed where the potentials put them, and those tagged 2 moved as one body. A threshold shift is the vacuum step of a blank, which is the same stack with a layer of HfO₂, less this stack's. The learned potential is poor for open 4f shells, so it melted Y in place of Gd, and only the DFT relaxation tells the two apart. There Gd is trivalent, with its 4f electrons held in the core, so their levels are left out of the gap. Our DFT code has no PAW file of Eu, Gd or Yb with 4f in the core, so VASP calculated these cells. The undoped ones are our DFT code's. The blank's layer has as many cations as this one. What HSE06 adds to the blank is taken from a blank with eight. No cell was tested for whether bonds still join the silica to the hafnia.", "check_against_measurements": "At this dose the method failed its check. With La, Al and Y, mean shifts from the blank were 0.165 V off, where predicting no shift gives 0.166, though the three came out in the measured order. From the stack with no layer, which wasn't the check's zero, they were 0.05 V off. The measured values were interpolated or scaled from other doses, and the other elements and quantities are unchecked at this one. Measured with Gd alone, in other stacks: about −0.35 V from a cap of unknown dose, though +0.11 V without the gate's silicon overlayer (Caraveo-Frescas et al., Applied Physics Letters, 2012).", "limits": "There is no silicon channel, gate metal or fixed charge, and the layer was put at the interface by hand. The potentials have no explicit long-range electrostatics. PET-MAD's energies favour large dipoles more than r²SCAN's do, so it probably exaggerates differences between layers. The slab's free faces can set its gap. The melt's height is fixed by an assumed volume for each oxide, which the added thickness mostly repeats.", "note": "This is one small glass. Its step scatters from glass to glass by 0.6 to 1.2 V, depending on the layer, so only the mean of many is a prediction. A state's shares are of its weight inside VASP's PAW spheres, and another division would give other shares.", "zero_of_the_shifts": "The blank only adds HfO₂ to HfO₂, which should shift nothing, yet its vacuum step lies 0.21 ± 0.05 V from that of the stack with no layer, for an unknown cause. So the zero of these shifts is unsure by about that much, and those from the blank were mostly more negative than the measured ones.", "threshold_shift_of_all_cells_V": {"mean": -0.266, "standard_error": 0.08, "cells": 127, "mean_from_the_stack_with_no_layer": -0.051}, "r2SCAN": {"vacuum_step_hafnia_less_silica_eV": -0.314, "slab_gap_eV": 3.87, "highest_filled_state_shares": {"O": 0.92, "Si": 0.0, "Hf": 0.08, "Gd": 0.0}, "lowest_empty_state_shares": {"O": 0.21, "Si": 0.03, "Hf": 0.18, "Gd": 0.57}, "threshold_shift_V": -1.419, "largest_force_left_eV_per_angstrom": 0.197, "dopants": {"Gd": {"effective_coordination_number": 4.51, "oxygen_bond_angstrom": 2.235, "share_of_its_oxygens_on_Si": 0.59, "share_of_its_oxygens_on_Hf": 0.53}}, "Si_O_Si_bridges": 43, "oxygens_on_one_Si": 10, "O_O_bonds": 0}, "structure_from_the_learned_potentials": {"cell_angstrom": [10.5, 10.5, 28.0], "elements": "O O O O Si O O Si Si Si O O Si O O O O Si Si O O O O O Si Si O Si O O O O O Si Si Si O Si Si Si Si O O O O O O Si O O O O O O O O O O Si Si Si O O Si O O Si O O O Si O O O O O Hf O O Hf O O O O Hf O O O O O O O Hf O Hf O Hf O O Hf O O Hf Hf Hf Hf O Hf Hf O O Hf O O Hf O O O O O O Hf Hf O Hf O O O O O Hf Hf Hf O O Hf O Hf O O Hf O O O Gd Gd O O O O O Gd Gd O", "tags": "1011010000011000100100010110010101111111100011011001010111101110100100012111122221221221111122111222111211122112121221212111211212122222122112221111111111", "positions_angstrom": [[2.863, 7.042, 9.966], [8.428, 9.501, 7.429], [1.194, 2.608, 9.662], [4.104, 6.556, 12.343], [6.46, 1.243, 5.953], [10.405, 7.34, 15.449], [7.334, 5.438, 5.67], [0.918, 10.482, 6.467], [5.293, 10.36, 8.197], [8.407, 6.592, 6.128], [3.147, 2.494, 6.036], [2.0, 5.421, 13.47], [6.743, 8.16, 10.984], [2.041, 4.934, 6.006], [6.105, 4.55, 7.919], [6.341, 0.931, 7.545], [5.081, 10.427, 9.786], [0.314, 2.493, 8.28], [7.405, 8.448, 8.125], [1.756, 10.019, 10.276], [0.814, 1.424, 7.189], [8.409, 8.034, 5.298], [5.873, 8.886, 7.736], [4.652, 5.123, 10.194], [0.693, 5.272, 6.874], [5.171, 10.475, 11.404], [5.575, 1.508, 11.876], [3.574, 0.929, 6.081], [9.287, 2.164, 8.673], [5.241, 2.671, 9.56], [3.861, 0.274, 7.557], [3.745, 10.096, 12.033], [2.281, 0.068, 5.569], [0.597, 9.443, 9.285], [6.578, 6.069, 15.129], [0.87, 5.235, 12.395], [7.532, 7.081, 11.804], [1.332, 6.679, 9.633], [9.001, 1.168, 9.922], [9.713, 6.053, 14.786], [2.147, 10.291, 11.851], [7.872, 6.982, 7.62], [10.147, 10.115, 5.518], [5.003, 0.852, 5.283], [6.318, 9.452, 11.894], [0.335, 7.933, 9.769], [0.218, 3.897, 7.538], [6.375, 2.324, 10.675], [1.841, 1.424, 12.01], [9.927, 5.966, 6.103], [1.153, 6.205, 8.101], [5.364, 7.615, 10.308], [7.592, 0.254, 5.292], [1.394, 9.54, 13.024], [3.555, 4.084, 8.046], [7.438, 1.167, 10.187], [5.428, 7.167, 15.326], [7.13, 3.651, 11.058], [0.8, 2.329, 11.201], [6.264, 4.364, 6.288], [4.219, 6.588, 10.748], [9.769, 10.301, 9.604], [0.883, 5.667, 10.846], [4.898, 4.13, 8.96], [9.78, 1.74, 11.278], [6.743, 2.852, 5.838], [3.355, 4.049, 6.421], [0.612, 3.6, 12.242], [0.94, 9.397, 7.671], [4.732, 4.597, 5.732], [8.635, 9.6, 5.82], [7.615, 8.624, 9.701], [4.536, 9.512, 20.902], [8.174, 9.456, 17.02], [0.245, 9.591, 17.054], [5.894, 4.224, 18.664], [9.619, 4.046, 17.431], [7.305, 0.765, 22.662], [2.007, 9.51, 20.696], [0.765, 2.512, 22.284], [7.304, 7.768, 22.673], [10.09, 4.576, 15.422], [7.304, 4.261, 22.668], [4.861, 4.266, 22.71], [4.214, 0.742, 17.475], [4.861, 7.76, 22.713], [4.54, 2.514, 20.897], [8.341, 7.815, 19.076], [8.369, 0.763, 18.932], [8.433, 4.093, 19.059], [4.22, 4.213, 15.147], [3.082, 9.837, 16.513], [6.01, 2.513, 22.29], [9.783, 9.511, 20.905], [4.372, 4.116, 17.218], [2.93, 7.576, 15.205], [6.973, 2.392, 18.564], [4.863, 0.764, 22.713], [7.256, 6.021, 20.713], [6.008, 9.512, 22.294], [0.842, 4.479, 18.282], [3.504, 5.927, 17.08], [9.455, 0.608, 17.014], [0.76, 6.013, 22.286], [1.861, 2.609, 18.63], [4.17, 8.022, 16.946], [5.798, 0.77, 18.898], [3.422, 7.762, 21.182], [6.004, 6.013, 22.294], [8.225, 2.534, 16.819], [0.146, 2.124, 17.721], [8.669, 7.764, 21.195], [3.218, 4.206, 19.044], [7.254, 9.514, 20.709], [7.135, 5.907, 18.57], [4.539, 6.014, 20.894], [10.117, 4.266, 22.715], [8.78, 5.97, 17.313], [2.058, 7.766, 22.66], [5.971, 7.436, 18.137], [9.785, 6.016, 20.901], [2.16, 6.128, 18.643], [6.883, 9.437, 18.561], [3.047, 0.94, 19.053], [3.425, 4.264, 21.178], [6.521, 4.996, 16.365], [5.564, 2.291, 16.834], [2.011, 2.515, 20.696], [8.114, 6.401, 14.704], [2.058, 4.259, 22.653], [3.78, 6.037, 14.225], [3.427, 0.763, 21.179], [8.673, 4.264, 21.193], [10.118, 0.764, 22.713], [9.787, 2.516, 20.901], [0.763, 9.51, 22.286], [3.365, 7.755, 18.884], [8.675, 0.764, 21.19], [2.058, 0.76, 22.65], [0.628, 7.247, 18.386], [9.623, 7.905, 17.426], [2.009, 6.019, 20.7], [10.116, 7.761, 22.717], [7.26, 2.518, 20.707], [9.986, 2.65, 14.122], [1.423, 9.17, 15.166], [9.98, 5.766, 13.136], [10.017, 0.844, 15.115], [5.445, 9.618, 17.118], [6.078, 5.218, 13.811], [8.073, 3.274, 13.769], [6.28, 3.175, 14.916], [7.77, 5.116, 12.383], [3.041, 2.523, 17.02]]}, "structure_after_r2SCAN": {"cell_angstrom": [10.5, 10.5, 28.0], "elements": "O O O O Si O O Si Si Si O O Si O O O O Si Si O O O O O Si Si O Si O O O O O Si Si Si O Si Si Si Si O O O O O O Si O O O O O O O O O O Si Si Si O O Si O O Si O O O Si O O O O O Hf O O Hf O O O O Hf O O O O O O O Hf O Hf O Hf O O Hf O O Hf Hf Hf Hf O Hf Hf O O Hf O O Hf O O O O O O Hf Hf O Hf O O O O O Hf Hf Hf O O Hf O Hf O O Hf O O O Gd Gd O O O O O Gd Gd O", "tags": "1011010000011000100100010110010101111111100011011001010111101110100100012111122221221221111122111222111211122112121221212111211212122222122112221111111111", "positions_angstrom": [[2.841, 6.985, 9.978], [8.428, 9.501, 7.429], [1.196, 2.544, 9.656], [4.052, 6.51, 12.348], [6.46, 1.243, 5.953], [10.305, 7.049, 15.335], [7.334, 5.438, 5.67], [0.918, 10.482, 6.467], [5.293, 10.36, 8.197], [8.407, 6.592, 6.128], [3.147, 2.494, 6.036], [1.941, 5.306, 13.354], [6.728, 8.151, 11.001], [2.041, 4.934, 6.006], [6.105, 4.55, 7.919], [6.341, 0.931, 7.545], [5.094, 10.451, 9.786], [0.314, 2.493, 8.28], [7.405, 8.448, 8.125], [1.832, 9.987, 10.202], [0.814, 1.424, 7.189], [8.409, 8.034, 5.298], [5.873, 8.886, 7.736], [4.685, 5.124, 10.196], [0.693, 5.272, 6.874], [5.203, 10.489, 11.398], [5.639, 1.539, 11.873], [3.574, 0.929, 6.081], [9.287, 2.164, 8.673], [5.207, 2.65, 9.545], [3.861, 0.274, 7.557], [3.782, 10.137, 12.033], [2.281, 0.068, 5.569], [0.623, 9.409, 9.278], [6.462, 5.72, 14.993], [0.788, 5.109, 12.324], [7.492, 7.057, 11.816], [1.311, 6.635, 9.644], [9.002, 1.117, 9.888], [9.611, 5.747, 14.714], [2.176, 10.211, 11.794], [7.872, 6.982, 7.62], [10.147, 10.115, 5.518], [5.003, 0.852, 5.283], [6.351, 9.475, 11.896], [0.344, 7.912, 9.787], [0.218, 3.897, 7.538], [6.413, 2.294, 10.579], [1.819, 1.326, 12.003], [9.927, 5.966, 6.103], [1.153, 6.205, 8.101], [5.316, 7.649, 10.355], [7.592, 0.254, 5.292], [1.411, 9.358, 12.87], [3.555, 4.084, 8.046], [7.433, 1.083, 10.136], [5.37, 6.878, 15.193], [7.24, 3.606, 10.813], [0.797, 2.236, 11.185], [6.264, 4.364, 6.288], [4.201, 6.573, 10.771], [9.795, 10.269, 9.572], [0.814, 5.568, 10.779], [4.898, 4.13, 8.96], [9.768, 1.634, 11.275], [6.743, 2.852, 5.838], [3.355, 4.049, 6.421], [0.551, 3.487, 12.196], [0.94, 9.397, 7.671], [4.732, 4.597, 5.732], [8.635, 9.6, 5.82], [7.596, 8.604, 9.705], [4.466, 9.161, 20.67], [8.14, 9.125, 16.84], [0.2, 9.262, 16.991], [5.858, 3.848, 18.469], [9.597, 3.685, 17.238], [7.235, 0.415, 22.429], [1.937, 9.159, 20.463], [0.695, 2.161, 22.052], [7.235, 7.417, 22.441], [10.012, 4.233, 15.224], [7.234, 3.91, 22.436], [4.792, 3.915, 22.478], [4.212, 0.439, 17.26], [4.791, 7.409, 22.48], [4.47, 2.163, 20.664], [8.279, 7.454, 18.867], [8.328, 0.418, 18.746], [8.396, 3.767, 18.839], [4.07, 3.911, 14.911], [3.061, 9.577, 16.325], [5.94, 2.162, 22.058], [9.713, 9.161, 20.672], [4.37, 3.788, 17.001], [2.843, 7.326, 15.127], [6.955, 2.064, 18.327], [4.793, 0.414, 22.48], [7.186, 5.67, 20.48], [5.938, 9.161, 22.061], [0.865, 4.118, 17.974], [3.484, 5.586, 16.845], [9.423, 0.274, 16.884], [0.69, 5.662, 22.054], [1.862, 2.266, 18.41], [4.115, 7.719, 16.801], [5.786, 0.467, 18.642], [3.352, 7.412, 20.949], [5.934, 5.662, 22.061], [8.276, 2.168, 16.659], [0.132, 1.764, 17.586], [8.599, 7.413, 20.963], [3.203, 3.869, 18.821], [7.184, 9.163, 20.476], [7.077, 5.553, 18.346], [4.469, 5.664, 20.661], [10.047, 3.915, 22.483], [8.728, 5.615, 17.092], [1.988, 7.415, 22.427], [5.92, 7.094, 17.965], [9.715, 5.665, 20.668], [2.128, 5.748, 18.42], [6.844, 9.095, 18.354], [3.04, 0.611, 18.832], [3.355, 3.913, 20.946], [6.36, 4.651, 16.201], [5.562, 1.974, 16.518], [1.942, 2.164, 20.463], [8.003, 6.038, 14.573], [1.988, 3.909, 22.42], [3.691, 5.815, 14.169], [3.357, 0.412, 20.947], [8.603, 3.914, 20.961], [10.048, 0.413, 22.481], [9.717, 2.165, 20.669], [0.693, 9.159, 22.053], [3.296, 7.397, 18.67], [8.605, 0.413, 20.958], [1.988, 0.41, 22.417], [0.578, 6.836, 18.197], [9.593, 7.572, 17.287], [1.939, 5.668, 20.468], [10.046, 7.41, 22.485], [7.19, 2.168, 20.474], [9.78, 2.271, 13.924], [1.337, 8.954, 15.05], [9.9, 5.617, 13.048], [10.005, 0.46, 14.974], [5.403, 9.275, 16.944], [5.942, 4.957, 13.621], [7.877, 3.019, 13.591], [5.889, 2.736, 14.395], [7.736, 5.026, 12.285], [3.055, 2.19, 16.813]]}, "run_times": ["melt and quench of 2 cells with the learned potential PET-MAD, 64 runs (154 atoms): 1,945 to 4,539 s each on 4 vCPUs (AMD EPYC, Intel Xeon).", "r²SCAN relaxation in VASP, 128 runs (154 atoms): 628 to 22,147 s each on 16 vCPUs (AMD EPYC, Intel Xeon).", "HSE06 single point in VASP, 4 runs (154 atoms): 990 to 1,889 s each on 16 vCPUs (AMD EPYC)."]}